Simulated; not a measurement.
{"formula": "Bi4Si3O12", "space_group": "I-43d", "property": "Seebeck coefficient against doping and temperature", "of": {"carriers": "holes"}, "method": {"name": "Boltzmann equation at a constant relaxation time, on HSE06's bands with spin–orbit coupling, as our own script fitted them to its levels and r²SCAN's", "program": "The DFT code and BoltzTraP2 26.3.1"}, "notes": ["BoltzTraP2 interpolated the bands from 29 k-points that symmetry leaves distinct, and misses further points near the edges by about 3 meV.", "Each mass is that of one parabolic band with as many holes and the same conductivity or Seebeck coefficient.", "While one sign of carrier conducts, the coefficient depends on how the relaxation time changes with energy, and not on its length. The second set of values has scattering in proportion to the density of states, which in doped crystals missed measurements by more, nearly always falling short, and sometimes had the wrong sign.", "The highest power factor is sought among the dopings of 10¹⁷ to 10²¹ per cm³ that give the coefficient the carriers' own sign, and leave the Fermi level within 0.5 eV of the gap.", "Doping only moves the Fermi level in the static crystal's bands, which is crude at 10²¹ per cm³. Phonon drag and polarons are left out, and whether the crystal can be so doped or so heated isn't calculated.", "The remaining notes are on the crystal's structure and ground state.", "With spin–orbit coupling a gap in r²SCAN is usually too narrow, so it needn't be nearer the real one than the gap without."], "caution": "Some of these results are doubtful; see the notes after them.", "values": {"net_doping_per_cm3": [1e+18, 1e+19, 1e+20, 1e+21], "seebeck_coefficient_microvolt_per_K": {"300 K": [603, 405, 214, 69], "600 K": [692, 494, 298, 118], "900 K": [736, 538, 340, 149]}, "seebeck_coefficient_with_scattering_by_density_of_states_microvolt_per_K": {"300 K": [545, 348, 160, 15], "600 K": [632, 434, 238, 62], "900 K": [686, 488, 291, 107]}, "conductivity_over_relaxation_time_1e18_per_ohm_m_s": {"300 K": [0.017, 0.17, 1.7, 13], "600 K": [0.013, 0.13, 1.3, 10], "900 K": [0.0096, 0.096, 0.94, 7.7]}, "fermi_level_below_the_valence_band_top_eV": {"300 K": [-0.12, -0.06, 0.01, 0.13], "600 K": [-0.3, -0.18, -0.06, 0.1], "900 K": [-0.51, -0.33, -0.15, 0.06]}, "conductivity_mass_in_electron_masses": {"300 K": [1.7, 1.7, 1.7, 2.2], "600 K": [2.2, 2.2, 2.2, 2.8], "900 K": [2.9, 2.9, 3.0, 3.6]}, "seebeck_mass_in_electron_masses": {"300 K": [2.3, 2.3, 2.3, 2.4], "600 K": [2.3, 2.3, 2.3, 2.2], "900 K": [2.2, 2.2, 2.2, 2.0]}, "highest_power_factor_over_relaxation_time_1e10_W_per_m_K2_s": {"300 K": 8.6, "600 K": 16, "900 K": 18}, "doping_at_that_power_factor_per_cm3": {"300 K": 3e+20, "600 K": 5e+20, "900 K": 6e+20}, "seebeck_coefficient_at_that_power_factor_microvolt_per_K": {"300 K": 147, "600 K": 175, "900 K": 189}, "gap_of_these_bands_eV": 4.72}, "structure": {"cell": {"a": 10.312}, "sites": [["Bi", "16c", 0.0839, 0.0839, 0.0839], ["Si", "12a", 0.375, 0, 0.25], ["O", "48e", 0.0379, 0.1178, 0.6904]], "relaxed_in": "r²SCAN", "starting_structure": "a measured one from the Crystallography Open Database"}, "ground_state": {"method": "r²SCAN", "program": "dft", "energy_above_hull_meV_per_atom": 0, "magnetic_order": "none"}, "notes_on_the_results": {"notes": ["The bands are r²SCAN's, corrected by a fit to HSE06's own levels at 22 k-points. Near the edges the fit misses a point that is left out of it by about 1 meV, on average.", "The bands have a gap of 4.72 eV, against a gap of 3.96 eV in r²SCAN with spin–orbit coupling.", "Within 0.3 eV of their top, the valence bands have maxima at H (one valley, shared by 2 bands) and at Γ (one valley, shared by 2 bands, 0.21 eV lower). Valleys with a barrier of under 15 meV between them count as one.", "The remaining notes are on the crystal's structure and ground state.", "The ground state's band edges weren't searched for again with spin–orbit coupling, so its gap with that may be too wide.", "Without spin–orbit coupling, a wide gap in r²SCAN of an oxide of Bi is typically within about 10% of the measured edge of absorption."], "on_the_method": {"known_error": "In our only tests with gaps over 1 eV in r²SCAN, on three oxides and TiCoSb, whose gaps reach 2.2 eV, it fell short of all 14 measured coefficients, typically by a third."}}, "run_times": {"this_property": ["r²SCAN+SOC single point with band energies, 5 runs (38 atoms, 3×3×3 k-mesh): from 23 s (bands at 3 k-points) to 1.8 min (bands at 33 k-points) on 16 vCPUs (AMD EPYC), summing to 4.4 min.", "Gaussian-process model of a hybrid's correction to the bands, 3 runs: 1 to 2 s each on 4 vCPUs (Intel Xeon), summing to 5 s.", "HSE06+SOC single point with band energies, 4 runs (38 atoms, 2×2×2 k-mesh, light settings): from 2.2 min (bands at 1 k-point) to 5.9 min (bands at 6 k-points) on 32 vCPUs (AMD EPYC), summing to 19 min.", "BoltzTraP2, band interpolation and Boltzmann transport (38 atoms, 40 bands, 29 irreducible k-points): 7 s on 4 vCPUs (Intel Xeon).", "BoltzTraP2, band interpolation and search for valleys (38 atoms, 40 bands, 29 irreducible k-points): 2 s on 4 vCPUs (Intel Xeon).", "Together these used 11 vCPU-hours."]}}